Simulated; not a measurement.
{"material": "amorphous Ti₆₃Hf₃₇ oxide", "nominal_atomic_percent": {"Hf": 12.33, "O": 66.67, "Ti": 21.0}, "how_its_cells_were_made": "The learned potential PET-MAD-S 1.6 cooled 6 melts of about 100 atoms (starting temperature 3300 to 4300 K) at 73 to 94 K/ps, with its pressure corrected to DFT's, to 45% of their starting temperature, and then to 300 K in a few ps. VASP, in r²SCAN+rVV10 without spin, then relaxed each glass's atoms and volume at 0 K. Springs kept the hot anions from pairing. So fast a quench leaves more disorder than a real glass has, and the composition may really crystallise or unmix.", "cell": "Number 3 of 6. One cell's values scatter about the glass's.", "atoms_in_the_cell": {"Hf": 12, "O": 66, "Ti": 21}, "structure": {"method": "A learned potential's quench, last relaxed in r²SCAN+rVV10 by our DFT code.", "cubic_cell_side_angstrom": 10.513, "positions_angstrom": {"Hf": [[8.25, 5.52, 4.72], [7.33, 10.17, 3.39], [8.18, 1.22, 0.49], [3.75, 0.13, 4.19], [3.43, 0.02, 7.96], [7.12, 4.7, 9.6], [10.19, 6.42, 8.51], [4.95, 0.08, 0.79], [3.86, 3.79, 7.19], [1.73, 2.97, 2.94], [0.68, 6.15, 2.55], [9.89, 1.05, 5.16]], "O": [[6.98, 3.09, 0.53], [1.51, 4.77, 3.87], [3.8, 0.94, 9.82], [5.98, 8.97, 0.18], [5.62, 3.7, 8.48], [4.24, 10.06, 6.01], [3.72, 5.4, 8.4], [4.3, 4.43, 3.04], [9.23, 5.26, 2.96], [6.7, 0.69, 1.72], [0.95, 4.58, 1.3], [10.0, 2.44, 6.72], [5.24, 9.63, 8.31], [3.16, 7.53, 9.32], [8.34, 5.54, 8.13], [6.83, 1.51, 6.58], [8.72, 7.26, 5.35], [9.5, 10.4, 6.88], [4.85, 7.35, 6.68], [1.88, 2.32, 1.0], [6.6, 0.76, 9.63], [2.32, 9.32, 3.34], [3.29, 5.54, 5.91], [9.98, 5.04, 5.97], [0.97, 7.13, 4.48], [5.62, 1.07, 4.17], [0.95, 10.07, 5.34], [3.93, 7.09, 3.84], [5.11, 3.68, 5.52], [7.97, 2.96, 8.6], [6.81, 5.38, 1.23], [10.08, 8.12, 7.4], [6.87, 9.3, 5.25], [1.63, 9.73, 8.98], [8.11, 1.41, 4.31], [0.06, 2.01, 9.54], [4.38, 1.78, 7.46], [9.25, 9.64, 4.38], [4.56, 2.11, 1.45], [1.68, 0.95, 7.3], [9.38, 2.69, 1.34], [7.76, 3.87, 5.82], [8.11, 7.78, 10.39], [10.15, 7.92, 2.45], [8.91, 10.36, 1.89], [5.93, 6.37, 9.54], [2.41, 8.68, 6.99], [8.78, 10.11, 9.87], [1.85, 3.6, 6.5], [0.27, 7.38, 10.12], [2.98, 1.86, 3.92], [4.23, 4.35, 0.34], [6.36, 5.98, 4.48], [0.64, 9.68, 0.82], [7.26, 8.23, 2.48], [4.83, 9.66, 2.74], [9.01, 4.81, 0.11], [0.09, 4.32, 8.67], [6.95, 3.56, 3.13], [2.56, 3.11, 8.89], [7.38, 8.58, 7.61], [1.36, 6.26, 7.35], [4.75, 7.03, 1.24], [0.26, 2.11, 3.75], [2.11, 7.18, 1.56], [3.32, 9.34, 0.78]], "Ti": [[4.64, 5.52, 4.51], [3.29, 2.62, 10.5], [4.24, 6.16, 10.06], [5.65, 8.91, 6.64], [3.59, 8.06, 2.37], [7.21, 9.26, 9.33], [8.58, 8.85, 6.13], [0.62, 8.8, 3.97], [1.83, 8.61, 10.46], [8.21, 4.11, 1.83], [9.55, 8.92, 0.91], [10.49, 3.62, 0.01], [5.4, 3.72, 1.8], [6.51, 2.43, 4.95], [6.65, 7.36, 1.09], [6.2, 1.94, 8.17], [8.9, 3.84, 7.25], [3.13, 7.0, 7.43], [1.3, 5.18, 5.75], [0.95, 2.48, 8.0], [0.73, 9.6, 7.29]]}}, "density": {"method": "The volume that VASP's r²SCAN+rVV10 gave after the learned potential's quench.", "known_error": "It was 4% from the measured density (root mean square) in 45 oxide glasses and dense films.", "g_per_cm3": 6.01}, "thermal_conductivity": {"method": "Calculated by the harmonic theory of Allen and Feldman, in r²SCAN+rVV10 without spin, by our plane-wave PAW DFT code. That relaxed the cell's atoms again at its volume, to 0.003 eV/Å, and found its force constants by perturbation theory, at 500 eV and Γ. They were interpolated to 4×4×4 wavevectors, with the long-ranged forces of the Born charges. A mode's diffusivity sums its couplings to the others by the heat flux, and we gave that sum's delta function a Gaussian's standard deviation of 1.2 meV, which is four spacings of the lower half of the modes. The modes have Bose–Einstein statistics, and the structure is frozen at every temperature. Anharmonicity, the long free paths of sound waves, any electrons' heat and a film's interfaces are left out.", "known_error": "It usually reads low, and it failed its check on films. For about 55 bulk oxide glasses at room temperature, it gave a median 0.8 of the measured value, and 0.65 to 1.1 for eight in ten. About a quarter of those were measured as diffusivities, which we multiplied by our own heat capacities. For 19 oxide and nitride films the median was 0.8 too, but that range was 0.5 to 1.6, and it predicted the changes between one laboratory's films no better than assuming none. In–Zn and In–Ga–Zn oxides read 0.45 to 0.75, and no oxide of Hf or Zr could be checked. Other temperatures are nearly unchecked, and the cold values can be much lower still, as Si₃N₄'s was at 100 K.", "at_300_k_w_per_m_k": 0.905, "along_x_y_and_z_at_300_k_w_per_m_k": [0.967, 0.83, 0.919], "by_temperature_w_per_m_k": {"100 K": 0.396, "150 K": 0.581, "200 K": 0.724, "250 K": 0.829, "300 K": 0.905, "400 K": 1.0, "500 K": 1.06, "600 K": 1.09}}, "dielectric_response": {"method": "Perturbation theory in r²SCAN+rVV10 by our DFT code, on a shifted 2×2×2 mesh, with the ions' part from the harmonic modes at Γ. One soft mode can dominate that part in a cell.", "known_error": "These weren't themselves checked against measurements. In 356 oxide cells both constants were a median 2% above those of a method in VASP, whose static constant erred by about 25% against measured oxides. That one was 1.6 to 1.8 times too high for five of nine films with much La or Zr, and only 0.4 to 0.6 of the four highest measured constants, those of Nb₂O₅, SrTa₂O₆, LaLuO₃ and a bismuth borate.", "electronic_dielectric_constant": 5.05, "static_dielectric_constant": 25.7, "mean_born_charges_e": {"Hf": 5.32, "O": -2.58, "Ti": 5.07}}, "run_times": ["r²SCAN+rVV10 relaxation, perturbation theory with a field and Allen–Feldman sums in our DFT code (99 atoms): 557 s on 16 vCPUs (AMD EPYC)."]}